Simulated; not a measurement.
{"formula": "TiSe2", "space_group": "P-3m1", "property": "the optical frequencies, with the atoms that move in each", "method": {"name": "lattice dynamics at Γ, starting from the crystal as relaxed in B3LYP", "program": "our DFT code", "run_in": "B3LYP", "as_run": ["Our DFT code calculated the vibrations at Γ by perturbation theory in B3LYP, for the relaxed crystal."], "in_general": "The harmonic frequencies at the zone centre of the primitive cell are calculated in the ground state's own method and magnetic order, for a metal or an insulator. They leave out the longitudinal shift, anharmonicity and the rest of the zone, so they can't show that a crystal is stable. Against 15 or more crystals' measurements, r²SCAN's and HSE06's highest frequency was typically 2 or 3% off, more if soft. Our DFT code gives the force constants, or VASP the forces on displaced atoms, from which our own scripts take them. The scripts impose the crystal's symmetry and the acoustic sum rule, and find the modes."}, "notes": ["Our DFT code calculated the vibrations at Γ by perturbation theory in B3LYP, for the relaxed crystal."], "caution": "Some of these results are doubtful; see the notes after them.", "values": {"lowest_optical_vibration_at_Γ_in_cm⁻¹": 31, "highest_vibration_at_Γ_without_the_longitudinal_shift_in_cm⁻¹": 303}, "structure": {"cell": {"a": 3.628, "c": 8.991}, "sites": [["Ti", "1a", 0, 0, 0], ["Se", "2d", "1/3", "2/3", 0.1671]], "relaxed_in": "B3LYP", "starting_structure": "a measured one from the Crystallography Open Database"}, "notes_on_the_results": {"notes": ["Optical vibrations at Γ in cm⁻¹, each with the element that has the largest share of its kinetic energy: 31 (×2, 77% Ti), 139 (×2, 100% Se), 195 (100% Se), 303 (77% Ti).", "Each element's frequency in cm⁻¹, if one of its atoms moved in every primitive cell, all in step, with the other atoms held, as a root mean square over sites and directions: Ti 155 and Se 128. That leaves out the forces between an atom and its own copies, the nearest 3.6 Å away, so an atom that moved alone could be far faster. The root mean square of all the frequencies at Γ, with the three acoustic ones as zero, is 138 cm⁻¹."], "on_the_method": {"caveats": ["Its layers, chains or molecules are all but unbound in this functional, so its volume probably depends on where the relaxation stopped."]}}, "run_times": {"this_calculation": ["Our DFT code, B3LYP DFPT Γ-point phonons with their ground state (3 atoms, 450 k-points): 3.9 min on 32 vCPUs (AMD EPYC)."]}}